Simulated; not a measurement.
{"formula": "YbAg", "space_group": "Pm-3m", "property": "orbital make-up of the electronic states", "method": {"name": "r²SCAN, with Löwdin's projections of the states", "program": "our DFT code", "known_error": "In our tests on 61 crystals, our DFT code and VASP agreed within 0.05 eV on a centre and 1 point on a share nine times in ten, but another choice of orbitals often changes a share by 10 to 60% of itself, and typically moves a centre by 0.1 eV, or by 0.3 for an early metal's d and 0.7 for a metal's p."}, "notes": ["Our DFT code projects the states on free atoms' orbitals, made orthogonal by Löwdin's method, and our own script averages over energy, so counts and shares are approximate.", "A shell's centre is the mean energy of the middle 80% of its filled states, over all its element's atoms, and its marks are the means around their 10% and 90% points. Its count includes its share of the bonds, so a formally empty shell has one too.", "Energies are from the Fermi level, and states are counted down to −12 eV, or −17 for Yb 5d. A shell may have gaps between its marks, so its centre is a mean and needn't be a level. Weight in a distant band can pull a mark far out, and the centre too.", "Densities of states are of both spins, and are converged to about 5%, except beside narrow peaks and in dips. Those at the Fermi level are averaged over about 0.1 eV, so beside a steep edge they take in its tail.", "The rest of the states lies in shells that aren't named, such as most elements' outer s, or in no orbital, as between the atoms. Most metals' empty p shells aren't projected on, so their neighbours' counts and shares take in part of that weight.", "The d shell of Yb is wide enough to take in part of the neighbours' states, so its weight in the filled states and at the Fermi level can be too high.", "These states are calculated without spin–orbit coupling, which would split Yb 4f.", "The remaining notes are on the crystal's structure and ground state.", "r²SCAN binds trivalent Yb too weakly, by about 0.6 eV for each Yb atom beyond its usual error, and divalent YbCl₂ by 0.4, in our tests against measurement. It also puts Yb's filled 4f levels too high, which narrows the gap of a compound of divalent Yb or closes it."], "caution": "The crystal's structure or ground state is in some doubt; see the notes after the results.", "values": {"filled_shells": {"Yb 5d": {"electrons_per_atom": 1.9, "centre_eV": -2.29, "lower_mark_eV": -5.4, "upper_mark_eV": -0.3}, "Yb 4f": {"electrons_per_atom": 13.7, "centre_eV": -0.35, "lower_mark_eV": -0.4, "upper_mark_eV": -0.3}, "Ag 4d": {"electrons_per_atom": 9.7, "centre_eV": -5.22, "lower_mark_eV": -5.6, "upper_mark_eV": -4.8}}, "states_at_the_fermi_level_per_eV_per_atom": 1.02, "mean_states_per_eV_per_atom_in_ranges_from_the_fermi_level": {"−1.5 to 0 eV": 4.95, "−0.3 to 0 eV": 4.37, "0 to 0.3 eV": 0.92, "0 to 1.5 eV": 0.63}, "shares_at_the_fermi_level_percent": {"Yb 4f": 44, "Yb 5d": 38, "Ag 4d": 2, "the rest": 15}, "states_at_the_fermi_level_per_eV_per_atom_of_its_element": {"Yb 5d": 0.78, "Yb 4f": 0.9, "Ag 4d": 0.044}}, "structure": {"cell": {"a": 3.617}, "sites": [["Yb", "1a", 0, 0, 0], ["Ag", "1b", 0.5, 0.5, 0.5]], "relaxed_in": "r²SCAN", "starting_structure": "a measured one from the Crystallography Open Database"}, "ground_state": {"method": "r²SCAN", "program": "our DFT code", "energy_above_hull_meV_per_atom": 0, "magnetic_order": "none"}, "notes_on_the_results": {"notes": ["Within 1.5 eV of the Fermi level the density of states, per eV and atom and averaged over about 0.1 eV, is highest (30.77) at −0.35 eV. It stays above half of that from −0.47 to −0.23 eV. Within 1.5 eV of the Fermi level it is lowest (0.22) at the lower end of that range.", "The remaining notes are on the crystal's structure and ground state.", "Spin–orbit coupling takes the ground state's density of states at the Fermi level from 1.02 to 1.82 per eV per atom. So large a change may come from a sharp peak, and is then unreliable."]}, "run_times": {"this_property": ["Our DFT code, r²SCAN single point with density of states (2 atoms, 10×10×10 k-mesh, 18×18×18 k-mesh for the density of states): 7 s on 4 vCPUs (AMD EPYC)."]}}